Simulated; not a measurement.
{"formula": "Sm2(CN2)3", "space_group": "C2/m", "property": "Seebeck coefficient against doping and temperature", "of": {"carriers": "electrons"}, "method": {"name": "Boltzmann equation at a constant relaxation time, on r²SCAN's bands with spin–orbit coupling", "program": "VASP 6.6.1 and BoltzTraP2 26.3.1", "known_error": "In our only tests with gaps over 1 eV in r²SCAN, on three oxides and TiCoSb, whose gaps reach 2.2 eV, it fell short of all 14 measured coefficients, typically by a third."}, "notes": ["The bands are VASP's, with its own PAW files, since our DFT code can't give spin–orbit coupling with the PAW files that we made to hold 4f in the core. So their gap without the coupling can differ from the ground state's.", "BoltzTraP2 interpolated the bands from 525 k-points that symmetry leaves distinct, and misses further points near the edges by about 1 meV.", "Each mass is that of one parabolic band with as many electrons and the same conductivity or Seebeck coefficient.", "The values without an axis are for grains of all orientations side by side. In so low a symmetry the axes are the conductivity's principal ones, which are found anew at each doping and temperature.", "While one sign of carrier conducts, the coefficient depends on how the relaxation time changes with energy, and not on its length. The second set of values has scattering in proportion to the density of states, which in doped crystals missed measurements by more, nearly always falling short, and sometimes had the wrong sign.", "The highest power factor is sought among the dopings of 10¹⁷ to 10²¹ per cm³ that give the coefficient the carriers' own sign, and leave the Fermi level within 0.5 eV of the gap.", "Doping only moves the Fermi level in the static crystal's bands, which is crude at 10²¹ per cm³. Phonon drag and polarons are left out, and whether the crystal can be so doped or so heated isn't calculated.", "The remaining notes are on the crystal's structure and ground state.", "Sm is calculated as trivalent, with its 4f electrons held in the core, so their moment and levels are left out. Its PAW file is pslibrary's, regenerated with an added f projector that was set by agreement with VASP.", "Sm's empty 4f level may really lie below the conduction band, and narrow the gap.", "The gap in r²SCAN is usually too narrow, unless a real 4f level lies inside it."], "caution": "The crystal's structure or ground state is in some doubt; see the notes after the results.", "values": {"net_doping_per_cm3": [1e+18, 1e+19, 1e+20, 1e+21], "seebeck_coefficient_microvolt_per_K": {"300 K": [-595, -397, -204, -40], "600 K": [-660, -461, -264, -75], "900 K": [-693, -495, -296, -101]}, "seebeck_coefficient_with_scattering_by_density_of_states_microvolt_per_K": {"300 K": [-562, -366, -186, -41], "600 K": [-651, -453, -258, -74], "900 K": [-688, -490, -292, -95]}, "seebeck_coefficient_by_axis_microvolt_per_K": {"best conducting": {"300 K": [-596, -398, -204, -39], "600 K": [-660, -461, -263, -74], "900 K": [-693, -494, -296, -100]}, "second": {"300 K": [-592, -395, -204, -47], "600 K": [-666, -468, -271, -83], "900 K": [-701, -502, -304, -106]}, "third": {"300 K": [-584, -386, -192, -34], "600 K": [-648, -450, -252, -68], "900 K": [-684, -485, -287, -98]}}, "conductivity_over_relaxation_time_1e18_per_ohm_m_s": {"300 K": [0.035, 0.35, 3.4, 32], "600 K": [0.033, 0.33, 3.3, 31], "900 K": [0.032, 0.32, 3.2, 30]}, "conductivity_over_relaxation_time_by_axis_1e18_per_ohm_m_s": {"best conducting": {"300 K": [0.088, 0.88, 8.7, 80], "600 K": [0.085, 0.85, 8.4, 79], "900 K": [0.082, 0.82, 8.1, 76]}, "second": {"300 K": [0.011, 0.11, 1.0, 11], "600 K": [0.01, 0.1, 1.0, 11], "900 K": [0.01, 0.1, 1.0, 10]}, "third": {"300 K": [0.0062, 0.062, 0.59, 4.5], "600 K": [0.0054, 0.054, 0.53, 4.4], "900 K": [0.005, 0.05, 0.49, 4.3]}}, "fermi_level_above_the_conduction_band_bottom_eV": {"300 K": [-0.12, -0.06, 0.01, 0.18], "600 K": [-0.28, -0.16, -0.04, 0.18], "900 K": [-0.46, -0.28, -0.1, 0.17]}, "conductivity_mass_in_electron_masses": {"300 K": [0.81, 0.81, 0.82, 0.89], "600 K": [0.84, 0.84, 0.85, 0.9], "900 K": [0.87, 0.87, 0.88, 0.93]}, "seebeck_mass_in_electron_masses": {"300 K": [2.2, 2.2, 2.1, 1.3], "600 K": [1.8, 1.8, 1.8, 1.3], "900 K": [1.6, 1.6, 1.5, 1.2]}, "highest_power_factor_over_relaxation_time_1e10_W_per_m_K2_s": {"300 K": 15, "600 K": 28, "900 K": 40}, "doping_at_that_power_factor_per_cm3": {"300 K": 2e+20, "600 K": 3e+20, "900 K": 4e+20}, "seebeck_coefficient_at_that_power_factor_microvolt_per_K": {"300 K": -163, "600 K": -172, "900 K": -174}, "gap_of_these_bands_eV": 2.79}, "structure": {"cell": {"a": 14.609, "b": 3.891, "c": 5.284, "beta": 96.07}, "sites": [["Sm", "4i", 0.1345, 0, 0.5722], ["C", "2a", 0, 0, 0], ["C", "4i", 0.3281, 0, 0.9048], ["N", "4i", 0.0114, 0, 0.2327], ["N", "4i", 0.3104, 0, 0.67], ["N", "4i", 0.3426, 0, 0.1345]], "relaxed_in": "r²SCAN", "starting_structure": "a calculated one from the Materials Project"}, "ground_state": {"method": "r²SCAN", "program": "our DFT code", "energy_above_hull_meV_per_atom": 0, "magnetic_order_without_4f_moments": "none"}, "notes_on_the_results": {"notes": ["The bands have a gap of 2.79 eV, against a gap of 2.80 eV without spin–orbit coupling. The 4f electrons of Sm are held in the core. That leaves out their moments, which would scatter the carriers, and their levels, which may lie in the gap and trap them.", "Within 0.3 eV of their bottom, the conduction bands have minima at a point near k = (0.99, 0.39, 0) (2 valleys). Here k is in the reciprocal axes of the conventional cell. Valleys with a barrier of under 15 meV between them count as one.", "The remaining notes are on the crystal's structure and ground state.", "Learned potentials relaxed some other structures of this formula and put them higher, and DFT didn't calculate them, so one may still be lower."]}, "run_times": {"this_property": ["VASP, r²SCAN single point, 2 runs (11 atoms): 43 s (36 k-points, light settings) and 2.1 min (144 k-points) on 4 vCPUs (AMD EPYC).", "VASP, r²SCAN single point with band energies (11 atoms, 72 k-points, bands at 189 k-points): 8.8 min on 4 vCPUs (AMD EPYC).", "VASP, r²SCAN+SOC single point with band energies, 3 runs (11 atoms, 72 k-points): from 9.2 min (bands at 86 k-points) to 24 min (bands at 260 k-points) on 16 vCPUs (AMD EPYC), summing to 52 min.", "BoltzTraP2, band interpolation and Boltzmann transport (11 atoms, 6 bands, 525 irreducible k-points): 9 s on 4 vCPUs (AMD EPYC).", "BoltzTraP2, band interpolation and search for valleys (11 atoms, 6 bands, 525 irreducible k-points): 6 s on 4 vCPUs (AMD EPYC).", "Together these used 15 vCPU-hours."]}}